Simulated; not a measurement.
{"formula": "K2CoBr6", "space_group": "R-3m", "property": "Bader charges", "method": {"name": "r²SCAN+U+rVV10 (U = 2.3 eV on Co), with Bader's analysis of the density", "program": "our DFT code", "known_error": "In our tests on over 100 crystals, our DFT code's and VASP's mean charges of an element differed by 0.01 e in the median, and by about 0.3 e at most, in perchlorates, where our DFT code's match a calculation with all the electrons."}, "notes": ["A Bader charge is not an oxidation state: in a salt it's usually smaller, and in an alloy it also counts how the atoms share the space.", "Our own script averages the atoms' charges, and gives any maximum of the density on a bond between two like atoms of a non-metal or metalloid to those atoms.", "Electrons between the atoms, as in an electride, count as an atom's unless the density has a maximum there.", "The remaining notes are on the crystal's structure and ground state.", "r²SCAN+U+rVV10 can choose the wrong magnetic order, or give one to a crystal that really has none.", "With a U, an order of the d orbitals can distort a crystal far more than it really does."], "caution": "The crystal's structure or ground state is in some doubt; see the notes after the results.", "structure": {"cell": {"a": 7.132, "c": 17.355}, "sites": [["K", "6c", 0, 0, 0.2495], ["Co", "3a", 0, 0, 0], ["Br", "18h", 0.1632, 0.8368, 0.0809]], "relaxed_in": "r²SCAN+U+rVV10 (U = 2.3 eV on Co)", "starting_structure": "a calculated one from the Alexandria database"}, "values": {"mean_charges_e": {"K": 0.87, "Co": 1.08, "Br": -0.47}, "mean_basin_volumes_Å3": {"K": 21.5, "Co": 10.0, "Br": 33.6}}, "ground_state": {"method": "r²SCAN+U+rVV10", "program": "our DFT code", "energy_above_hull_meV_per_atom": 108, "magnetic_order": "ferromagnetic", "kind_of_order_is_decided_in_this_method": false}, "notes_on_the_results": {"notes": ["The remaining notes are on the crystal's structure and ground state.", "The crystal's structure is within 0.1 Å of space group Fm-3m.", "The crystal's relaxation began in space group Fm-3m with 9 atoms in the primitive cell, and didn't keep that symmetry.", "The magnetic order is undecided, since the orders that were compared may have ended in different structures or states.", "The crystal comes out as a metal with its U, which suits insulators: a U favours moments, and an order of charges or orbitals that would open a gap can be missed."]}, "run_times": {"this_property": ["Our DFT code, r²SCAN+U+rVV10 single point with Bader charges (9 atoms, 484 k-points, spin-polarised): 28 s on 16 vCPUs (Intel Xeon)."]}}